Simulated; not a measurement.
{"material": "amorphous As₉S₈₅Se₆", "nominal_atomic_percent": {"As": 9.0, "S": 85.0, "Se": 6.0}, "how_its_cells_were_made": "A learned potential (a NEP) cooled 6 melts of about 100 atoms (starting temperature 1200 K) at 0.7 K/ps, under 0.3 GPa, and another, PET-MAD, annealed them. VASP, in r²SCAN+rVV10 without spin, then relaxed each glass's atoms and volume at 0 K. The melts were cooled under a load, which was chosen to bring six trial glasses near their measured densities. So fast a quench leaves more disorder than a real glass has, and the composition may really crystallise or unmix.", "cell": "Number 4 of 6. One cell's values scatter about the glass's.", "atoms_in_the_cell": {"As": 8, "S": 83, "Se": 6}, "structure": {"method": "A learned potential's quench, last relaxed in r²SCAN+rVV10 by our DFT code.", "cubic_cell_side_angstrom": 13.817, "positions_angstrom": {"As": [[13.32, 4.76, 3.98], [0.61, 7.53, 2.64], [2.83, 9.24, 7.72], [8.93, 4.93, 4.69], [7.19, 5.68, 1.93], [9.18, 11.74, 2.62], [8.75, 0.66, 11.61], [12.1, 8.0, 10.33]], "S": [[5.62, 11.15, 5.47], [10.85, 1.75, 11.13], [5.36, 4.04, 7.07], [3.54, 11.63, 12.28], [10.5, 8.96, 11.6], [3.81, 4.56, 5.81], [13.69, 10.82, 11.89], [1.57, 10.77, 8.7], [6.16, 13.53, 7.97], [5.97, 9.21, 12.91], [4.99, 5.99, 1.4], [4.54, 2.84, 8.52], [3.74, 9.02, 2.51], [12.86, 2.81, 0.47], [9.55, 10.99, 0.51], [10.5, 3.15, 9.8], [3.07, 12.88, 4.02], [10.32, 6.3, 3.5], [13.08, 3.74, 12.46], [11.14, 5.82, 6.96], [7.64, 8.05, 13.39], [4.7, 12.37, 0.0], [3.89, 12.9, 10.67], [1.42, 1.35, 11.3], [13.11, 8.51, 7.32], [11.31, 12.27, 7.2], [0.06, 8.81, 11.56], [8.84, 8.47, 10.5], [2.3, 8.2, 1.24], [13.54, 5.72, 12.57], [9.84, 4.42, 12.85], [11.94, 9.53, 8.67], [13.67, 12.54, 3.36], [0.36, 5.35, 8.26], [6.84, 3.51, 11.28], [2.47, 4.99, 10.77], [9.86, 9.96, 3.92], [13.09, 12.95, 8.04], [7.55, 0.34, 1.18], [10.88, 13.61, 5.7], [3.9, 0.24, 0.8], [0.34, 3.35, 8.56], [3.47, 2.86, 4.7], [7.64, 11.57, 10.24], [1.78, 5.96, 12.47], [6.98, 5.97, 4.18], [11.75, 9.74, 3.17], [3.72, 7.68, 4.03], [2.2, 6.06, 9.06], [8.28, 1.77, 6.26], [1.17, 5.33, 2.56], [8.39, 10.0, 9.19], [6.5, 2.6, 3.35], [9.98, 1.76, 3.06], [6.47, 9.94, 4.02], [1.29, 2.27, 7.07], [7.78, 7.86, 1.59], [9.23, 12.95, 10.02], [13.58, 1.66, 5.83], [0.7, 1.55, 0.63], [3.59, 11.24, 5.31], [13.03, 10.85, 4.37], [2.0, 13.59, 10.19], [6.94, 11.15, 2.44], [1.76, 12.13, 2.65], [7.45, 1.8, 10.19], [13.1, 11.08, 0.04], [0.48, 0.28, 12.9], [4.79, 5.12, 13.38], [4.58, 8.05, 11.93], [9.6, 1.27, 1.24], [10.27, 1.45, 6.8], [11.9, 7.55, 5.99], [5.17, 7.9, 9.97], [4.51, 2.99, 2.95], [9.13, 6.0, 6.75], [3.61, 3.45, 13.39], [0.9, 12.08, 7.17], [4.58, 9.67, 9.06], [6.9, 0.58, 3.06], [9.84, 4.98, 11.0], [11.55, 5.0, 2.52], [7.27, 0.01, 6.24]], "Se": [[7.73, 3.31, 13.22], [0.0, 2.41, 3.77], [1.65, 8.08, 4.74], [4.29, 0.81, 7.63], [4.98, 1.7, 13.23], [11.25, 12.31, 13.79]]}}, "density": {"method": "The volume that VASP's r²SCAN+rVV10 gave after the learned potential's quench.", "known_error": "It was about 4% under the measured density in 32 chalcogenide glasses and films.", "g_per_cm3": 2.35}, "thermal_conductivity": {"method": "Calculated by the harmonic theory of Allen and Feldman, in r²SCAN+rVV10 without spin, by our plane-wave PAW DFT code. That relaxed the cell's atoms again at its volume, to 0.003 eV/Å, and found its force constants by perturbation theory, at 300 eV and Γ. They were interpolated to 4×4×4 wavevectors. The long-ranged forces of the Born charges are left out in this cell, where the filled and empty levels at that k-point, which may be a defect's, lie within 0.5 eV, and the levels there are smeared by 0.05 eV. A mode's diffusivity sums its couplings to the others by the heat flux, and we gave that sum's delta function a Gaussian's standard deviation of 0.61 meV, which is four spacings of the lower half of the modes. The modes have Bose–Einstein statistics, and the structure is frozen at every temperature. Anharmonicity, the long free paths of sound waves, any electrons' heat and a film's interfaces are left out.", "known_error": "It usually reads low, and it failed its check on changes. For about 35 chalcogenide glasses and films at room temperature, it gave a median of about 0.75 of the measured value, and 0.6 to 1.15 for eight in ten. Most bulk selenides read about 0.7, as did Ge₂Sb₂Te₅, the best-measured film, while one laboratory's films and two Te-rich glasses mostly read high. It followed the changes among bulk Ge–Ga–Se glasses, but among like tellurides it did worse than assuming none. Other temperatures are unchecked, and many such glasses soften or crystallise below 600 K.", "at_300_k_w_per_m_k": 0.16, "along_x_y_and_z_at_300_k_w_per_m_k": [0.2, 0.136, 0.146], "by_temperature_w_per_m_k": {"100 K": 0.143, "150 K": 0.153, "200 K": 0.157, "250 K": 0.159, "300 K": 0.16, "400 K": 0.162, "500 K": 0.162, "600 K": 0.163}}, "run_times": ["r²SCAN+rVV10 relaxation, perturbation theory and Allen–Feldman sums in our DFT code (97 atoms): 653 s on 16 vCPUs (AMD EPYC)."]}